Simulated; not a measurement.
{"fragment": "Co(acac)2", "formula": "CoC10H14O4", "covered_by": "Si*, 24 in the cell, or 15.4 a nm²", "abbreviations": {"acac": "acetylacetonate, C5H7O2"}, "face": "CoSi(100)", "about": "Part of a network of reactions for the thermal atomic layer deposition of CoSi on itself. The slab was cut from the crystal at rev-vdW-DF2's lattice (a = 4.419 Å), and is 7.5 Å thick, with its lowest 50% of atoms held and Co and Si outermost. In rev-vdW-DF2 it had the lowest surface energy, by only 1 to 3%, of 29 endings of 6 low-index faces that aren't polar, each in its smallest cell, at chemical potentials midway between those of the film's equilibria with its two neighbouring solids. In rev-vdW-DF2's tests of this slab with Cl, CO and an adatom, a finer k-mesh than the energies' moved an energy of adsorption by up to 0.008 eV (0.5%), a wider cell (where the site was the same) by 0.005 eV (0.3%), and more held layers by 0.01 eV (0.7%), where the percentages are of those energies' mean size. The clean slab has no moment in rev-vdW-DF2, but r²SCAN+rVV10 has a magnetic state that is 20 meV an atom lower, which isn't used.", "method": "Plane-wave PAW DFT in our DFT code. rev-vdW-DF2 made the structures and vibrations, from starts that learned potentials proposed, and r²SCAN+rVV10, optB88-vdW and RPBE are single points on those structures. optB88-vdW is close kin to rev-vdW-DF2, so their agreement shows little. RPBE has no dispersion, so it binds large fragments too weakly, to the slab and to each other. A star marks what is adsorbed. Energies are electronic, with no zero-point energy unless they say so. PET-MAD ran with D3 dispersion. The slab is Co64Si64, with its lowest 64 atoms held, in a cell of 1.56 nm² by 30 Å, with a dipole correction. Its k-mesh is 2×2 shifted for structures and 2×2 shifted for energies, which are extrapolated from a Gaussian smearing of 0.2 eV. Each energy had a search for lower electronic states. rev-vdW-DF2's also tested for a magnet, and the other methods have spin only where it found one. In a bond or a structure the slab's atoms are marked (s) and the layer's (l), and z is from the slab's highest atom under the layer alone. Atoms count as bonded within 1.22 times the sum of their covalent radii plus 0.1 Å, and hollows of different stacking aren't told apart. Wavenumbers are with the slab held still, so by the reduced mass the stretch of a bond to one of its atoms is too low, by up to about half where that atom is much the lighter. The layer is held still too, so the stretch of a heavy atom's bond to one of its light atoms can be several times too low. The layer serves as the surface. Its atoms stay near their places in the lowest arrangement found in which all touch the slab, and none of the slab's moves by over about 1.8 Å. Each energy is taken against that layer alone. Whatever the equation names is added to the whole layer. Whether such a layer would form, or last at a process's temperature, isn't tested here.", "the_layer_alone_in_rev-vdW-DF2": {"copies_by_their_bonds": {"Si to 1 Co and 1 Si": 12, "Si to 1 Co and 2 Si": 6, "Si to 1 Co": 4, "Si to 2 Co and 2 Si": 2}, "contacts_of_bonding_length_between_copies": {"Si–Si": 36}}, "known_errors": ["Against 9 binding energies of H, O and small molecules on Ru, Rh and Ir, derived from measurements, the mean absolute error was 0.33 eV (29% of the mean size) in rev-vdW-DF2, 0.49 (43%) in r²SCAN+rVV10, 0.33 (29%) in optB88-vdW and 0.29 (25%) in RPBE. In rev-vdW-DF2, all of them were too strong. RPBE's error is mostly that of NH₃ and two alkanes, which it binds too weakly or not at all. In rev-vdW-DF2, 7 differences between them of over 0.2 eV (0.61 on average) were 25% off, and 100% had the right sign. So rev-vdW-DF2 missed our pass mark (0.2 eV and 25%, with differences under 50% off and 85% right in sign). Trends between faces are barely tested. No measured case had a halogen, a precursor or a large ligand, or was on Mo or a compound.", "In all 26 whole reactions that were checked against tabulated enthalpies (of metal halides, carbonyls and RuO₄), all four methods put the way from the gaseous precursor to the film too far uphill, by a mean 1.6 to 1.9 eV a molecule (47% to 57% of the mean size). Their spread doesn't show this error, and how it's shared among the steps is unknown.", "That check is of clean faces. Among spectators only two values were checked, water's binding among O on Ru and CO's barrier to burning among O on Rh (with 0.44 of a layer, against the measured 0.5), and the mean absolute error was 0.18 eV (20% of the mean size) in rev-vdW-DF2, 0.33 (37%) in r²SCAN+rVV10, 0.18 (21%) in optB88-vdW and 0.27 (30%) in RPBE. These are too few for a pass.", "A lower arrangement may exist. A fragment that is no step's reactant has seldom had such a start.", "Of 161 random states and tops on covered faces, a search twice as long from another seed found one lower by over 0.1 eV for 29 (18%), by 1.12 eV at most, and only a higher one for 25. It found one for 1 of the 2 that had none.", "In 14 random cases with no spin in the narrower cells, VASP's r²SCAN+rVV10 gave the saddles' heights over their two ends within 0.008 eV of this program's on average (1.0% of their mean size), and 0.04 eV at worst."], "search": "The learned potential PET-MAD relaxed 112 starts, and then 96 changes to the lowest. The starts brought the free molecule down onto the layer, and as that could bond its centre to the surface, 72 more were docked. Another learned potential relaxed the lowest again, with more starts. DFT relaxed 4 of the proposed structures.", "reaction": "Co(acac)2(g) → Co(acac)2*", "its_energy_eV": {"covered": {"rev-vdW-DF2": -2.18, "r²SCAN+rVV10": -1.98, "optB88-vdW": -2.51, "RPBE": -0.2, "range": "2.31 eV, 134% of their mean size (0.53 eV without RPBE)", "signs": "agree"}, "clean": {"rev-vdW-DF2": -2.9, "r²SCAN+rVV10": -2.81, "optB88-vdW": -3.03, "RPBE": -0.23}}, "rise_from_the_clean_face_eV": {"rev-vdW-DF2": 0.72, "r²SCAN+rVV10": 0.83, "optB88-vdW": 0.52, "RPBE": 0.03, "range": "0.80 eV, 152% of their mean size (0.31 eV without RPBE)", "signs": "too near zero to tell"}, "in_rev-vdW-DF2": {"bonded": "Co to 1 Si", "bonded_on_the_clean_face": "Co to 1 Co and 1 Si; O to 1 Co; C to 1 Co", "bonds_to_the_slab_Å": {"Co1–Si(l)": [2.23]}, "own_bonds_Å": {"C2–C6": 1.5, "Co1–O7": 1.87, "C6–O7": 1.29, "C6–C8": 1.4, "C8–C10": 1.4, "C10–C11": 1.5, "Co1–O15": 1.87, "C10–O15": 1.28, "C16–C20": 1.51, "Co1–O21": 1.86, "C20–O21": 1.29, "C20–C22": 1.4, "C22–C24": 1.4, "C24–C25": 1.5, "Co1–O29": 1.86, "C24–O29": 1.29}, "bader_charge_e": -0.3, "bader_charges_e": {"Co1": 0.87, "C2": 0.01, "C6": 0.72, "O7": -1.08, "C8": -0.06, "C10": 0.73, "C11": 0.01, "O15": -1.08, "C16": 0.01, "C20": 0.72, "O21": -1.08, "C22": -0.06, "C24": 0.72, "C25": 0.01, "O29": -1.08}, "work_function_eV": {"the_layer_alone": 4.55, "with_it": 4.12}, "wavenumbers_cm-1": "27 34 38 60 71 76 78 84 92 94 114 121 143 162 172 177 180 213 227 257 262 268 334 346 368 407 445 455 462 529 533 597 641 648 673 675 684 769 772 927 934 935 938 995 997 1002 1003 1006 1011 1011 1017 1171 1174 1270 1273 1338 1340 1341 1346 1377 1384 1405 1408 1408 1412 1414 1421 1433 1438 1506 1506 1511 1524 2936 2938 2938 2944 2991 2993 2995 2999 3034 3035 3037 3038 3100 3100", "structure_Å": "Co1 0.00 0.00 4.98; C2 2.51 3.30 5.40; H3 2.14 3.69 6.36; H4 3.60 3.43 5.35; H5 2.04 3.90 4.61; C6 2.11 1.86 5.26; O7 0.84 1.66 5.19; C8 3.08 0.85 5.23; H9 4.13 1.14 5.30; C10 2.77 -0.52 5.19; C11 3.85 -1.55 5.29; H12 3.80 -2.05 6.28; H13 4.85 -1.12 5.17; H14 3.69 -2.33 4.53; O15 1.58 -0.99 5.09; C16 -2.50 -3.32 5.34; H17 -1.74 -3.97 4.90; H18 -2.59 -3.57 6.41; H19 -3.48 -3.50 4.87; C20 -2.10 -1.87 5.20; O21 -0.83 -1.66 5.07; C22 -3.07 -0.86 5.25; H23 -4.11 -1.16 5.33; C24 -2.76 0.50 5.24; C25 -3.84 1.53 5.39; H26 -3.73 2.05 6.36; H27 -3.74 2.30 4.60; H28 -4.84 1.09 5.33; O29 -1.57 0.99 5.13; Si(l) 0.05 0.21 2.75"}, "notes": ["Each method takes the free molecule at its own lowest spin, with 1 unpaired electron in rev-vdW-DF2, but 3 in r²SCAN+rVV10. On the surface they all began from rev-vdW-DF2's spin, so one that favours another may bind it too weakly, by up to several tenths of an eV."], "doubts": ["Some of these results are doubtful; see the notes after them."], "notes_on_the_results": {"doubts": ["Co(acac)2* moves an atom of the slab or the layer by 1.37 Å, so it doesn't simply lie on the face as that was cut.", "The layer itself may not last. In rev-vdW-DF2 a structure of it in which a copy rose out of contact with the slab lay 0.13 eV lower, and was set aside."]}, "run_times": ["a search for a fragment's layers with the learned potential PET-MAD (160 atoms): 7,965 s on 16 vCPUs (AMD EPYC).", "anneals by molecular dynamics, and relaxations with a learned potential, and not DFT (152 atoms): 107 s on one shared H100.", "relaxations with a learned potential, and not DFT, 2 runs (152 to 181 atoms): 2 to 64 s each on one shared H100.", "rev-vdW-DF2 relaxation of a slab in our DFT code, 9 runs (152 to 181 atoms): 182 to 1,668 s each on 16 vCPUs (AMD EPYC, Intel Xeon).", "rev-vdW-DF2 single point on a slab in our DFT code, with a search for lower electronic states, 4 runs (152 to 181 atoms): 52 to 1,241 s each on 16 vCPUs (AMD EPYC).", "a search for a fragment's poses with the learned potential PET-MAD (181 atoms): 4,067 s on 16 vCPUs (AMD EPYC).", "r²SCAN+rVV10 single point on a slab in our DFT code, with a search for lower electronic states, 2 runs (152 to 181 atoms): 405 to 448 s each on 16 vCPUs (AMD EPYC).", "optB88-vdW single point on a slab in our DFT code, with a search for lower electronic states, 2 runs (152 to 181 atoms): 85 to 113 s each on 16 vCPUs (AMD EPYC).", "RPBE single point on a slab in our DFT code, with a search for lower electronic states, 2 runs (152 to 181 atoms): 61 to 133 s each on 16 vCPUs (Intel Xeon).", "rev-vdW-DF2 force constants of an adsorbate by finite differences in our DFT code, 5 runs (181 atoms): 1,403 to 2,196 s each on 16 vCPUs (AMD EPYC)."]}